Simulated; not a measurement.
{"formula": "CsBiMgTe3", "space_group": "P2_1/m", "property": "refractive index and optical absorption", "method": {"name": "r²SCAN+rVV10 by independent particles, moved to HSE06's gap, without excitons, local fields, phonons or spin–orbit coupling", "program": "dft", "known_error": "In our tests on 54 crystals with direct gaps over 1.2 eV, it missed the refractive index measured below the gap by 3% on average, while Abbe numbers were about a quarter too high, and absorption near the edge was often only half the measured."}, "notes": ["If p, d or f levels of Bi and Te form a band edge, spin–orbit coupling mixes them, which can shrink the spread between polarisations.", "The onsets share the error of HSE06's gap. In our tests on 56 compounds of Tl, Pb or Bi, HSE06 without spin–orbit coupling missed the measured gap by 0.5 eV on average, and was usually too wide.", "Coordinates of k are in the reciprocal axes of the conventional cell.", "The remaining notes are on the crystal's structure and ground state.", "Without spin–orbit coupling, the gap in r²SCAN+rVV10 of a compound of Pb, Bi or Po can be far wider than the real one, as it is in PbTe and Bi₂Te₃.", "With spin–orbit coupling a gap in r²SCAN+rVV10 is usually too narrow, so it needn't be nearer the real one than the gap without."], "caution": "Some of these results are doubtful; see the notes after them.", "structure": {"cell": {"a": 10.203, "b": 4.57, "c": 10.89, "beta": 109.55}, "sites": [["Cs", "2e", 0.214, 0.25, 0.2498], ["Bi", "2e", 0.6702, 0.25, 0.1234], ["Mg", "2e", 0.0856, 0.25, 0.6136], ["Te", "2e", 0.1171, 0.25, 0.877], ["Te", "2e", 0.5282, 0.25, 0.8373], ["Te", "2e", 0.7981, 0.25, 0.4602]], "relaxed_in": "r²SCAN+rVV10", "starting_structure": "a calculated one from the Alexandria database"}, "values": {"refractive_index_at_long_wavelengths": 2.84, "electronic_permittivity": 8.07, "refractive_index_at_589_nm": 3.5, "refractive_index_at_589_nm_by_polarisation": {"at 12° from c": 3.04, "at 31° from a": 3.48, "along b": 3.92}, "birefringence_at_long_wavelengths": 0.335, "birefringence_at_589_nm": 0.884, "abbe_number": null, "onset_of_direct_absorption_at_1_per_μm_eV": 2.25, "onset_above_band_gap_eV": 0.27, "onset_of_direct_absorption_at_10_per_μm_eV": 2.45, "direct_absorption_at_589_nm_per_μm": 0, "efficiency_of_an_ideal_solar_cell_0.5_μm_thick_by_direct_absorption_percent": 15.0}, "ground_state": {"method": "r²SCAN+rVV10", "program": "dft", "energy_above_hull_meV_per_atom": 13, "magnetic_order": "none"}, "notes_on_the_results": {"notes": ["Every transition is moved up by 0.29 eV, which makes the least direct gap 2.24 eV, as in HSE06. The band gap in HSE06 is 1.98 eV, and without phonons nothing is absorbed between the two.", "The transition across r²SCAN+rVV10's least direct gap, at the zone-boundary point k = (0.5, 0, 0), is allowed: its Kane energy 2|p|²/m is 7.53 eV, as a mean over polarisations. That is summed over the 2 transitions within about 0.03 eV of the lowest.", "Some polarisation reaches 1 per μm at 2.24 eV, and at 2.60 eV all of them do, a spread of 0.36 eV. The first polarisation lies along b and the last at 5° from c, 90° apart.", "Up to 9 eV, the mean ε₂, smoothed by 0.1 eV, has peaks of 16 at 3.2 eV and 6.0 at 5.8 eV.", "The mean index rises by 0.8704 from 656 to 486 nm, for an Abbe number of 2.9, which doesn't count, since the crystal absorbs at or near those wavelengths.", "Sunlight (AM1.5G) offers 15.1 mA/cm² above the band gap of 1.98 eV, of which a film 500 nm thick on a mirror, with no reflection at its front, absorbs 9.8 by direct transitions. With only the radiative loss of a perfect absorber with that gap, a film's efficiency would be 15.0%.", "Spin–orbit coupling, which is left out, narrows the least direct gap by 0.89 eV, and may move the onsets by as much. The absorption at 589 nm could then be much stronger. A solar cell's efficiency could be far from this one."]}, "run_times": {"this_property": ["HSE06 single point with band energies (12 atoms, 30 k-points, bands at 8 k-points): 28 s on 32 vCPUs (Intel Xeon).", "r²SCAN+rVV10 single point with independent-particle optics (12 atoms, 36 k-points, 18-point k-mesh for the optics, 162 bands, k·p interpolation between the k-points): 1.8 min on 4 vCPUs (Intel Xeon).", "r²SCAN+rVV10 single point with independent-particle optics (12 atoms, 36 k-points, 1 k-point for the optics, 27 empty bands): 53 s on 4 vCPUs (Intel Xeon).", "Together these used 25 vCPU-minutes."]}}